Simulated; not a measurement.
{"formula": "Zr2VMn3", "space_group": "R-3m", "property": "magnetic moments under pressure", "method": {"name": "r²SCAN, from cells of slightly less and more volume with the shape and atoms relaxed, at 0 K", "program": "dft", "known_error": "In our tests of r²SCAN on three strongly magnetic metals, the net moment's fall with pressure was within 12% of the measured one in two of them, but three times too small in YFe₂, and in 29 crystals whose d ln m/d ln V was 1 or more, another meta-GGA found no magnetic order in half, and typically differed by a factor of two in the rest."}, "notes": ["r²SCAN can give V, Cr or Mn moments that are too large, or that the real metal lacks, and may then make it far too soft. In one test, on ten metals in which a third or more of the atoms were of those elements and had at least 1 μB, three bulk moduli were 24 to 43% below the measured ones, and the rest within 18%.", "The remaining notes are on the crystal's structure and ground state.", "r²SCAN can give a metal moments that are too large, or that the real one lacks, and can choose the wrong order.", "r²SCAN's large moments on Mn made several metals' volumes over 5% too large in our tests."], "values": {"log_moment_slope_with_log_volume": 1.5, "hydrostatic_bulk_modulus_GPa": 86.1}, "structure": {"cell": {"a": 5.32, "c": 12.245}, "sites": [["Zr", "6c", 0, 0, 0.3766], ["V", "3a", 0, 0, 0], ["Mn", "9d", 0.5, 0, 0.5]], "relaxed_in": "r²SCAN", "starting_structure": "a calculated one from the Alexandria database"}, "ground_state": {"method": "r²SCAN", "program": "dft", "energy_above_hull_meV_per_atom": 0, "magnetic_order": "ferrimagnetic"}, "notes_on_the_results": {"notes": ["With 2% less and more volume (steps of 0.02 in ln V), and the shape and atoms relaxed, in the same magnetic order, the pressure changes by +1.73 and −1.71 GPa, which is a bulk modulus of 86.1 GPa. Each 1% of volume changes a by 0.28% and c by 0.44%.", "The integral of the spin density's size, which is 2.45 μB per atom, changes by −3.13% when squeezed and by +2.87% when stretched, so d ln m/d ln V is 1.50. The net moment changes by −0.036 and +0.015 μB per formula unit."]}, "run_times": {"this_property": ["r²SCAN relaxation in a fixed cell, 7 runs (6 atoms, 1,024 k-points, spin-polarised): from 11 s (1 step) to 18 s (3 steps) on 16 vCPUs (AMD EPYC), summing to 99 s."]}}